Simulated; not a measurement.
{"formula": "PdPt3Ge4", "space_group": "Pm", "property": "Bader charges", "method": {"name": "r²SCAN, with Bader's analysis of the density", "program": "our DFT code", "known_error": "In our tests on over 100 crystals, our DFT code's and VASP's mean charges of an element differed by 0.01 e in the median, and by about 0.3 e at most, in perchlorates, where our DFT code's match a calculation with all the electrons."}, "notes": ["Sites are numbered by element in the order of the structure's list, and are given only where an element's atoms differ by 0.05 e or more.", "A Bader charge is not an oxidation state: in a salt it's usually smaller, and in an alloy it also counts how the atoms share the space.", "Our own script averages the atoms' charges, and gives any maximum of the density on a bond between two like atoms of a non-metal or metalloid to those atoms.", "Electrons between the atoms, as in an electride, count as an atom's unless the density has a maximum there.", "The values leave out spin–orbit coupling."], "values": {"mean_charges_e": {"Pd": -0.28, "Pt": -0.66, "Ge": 0.57}, "charges_of_unlike_sites_e": {"Ge1": 0.57, "Ge2": 0.59, "Ge3": 0.59, "Ge4": 0.51}, "mean_basin_volumes_Å3": {"Pd": 16.6, "Pt": 19.3, "Ge": 14.1}}, "structure": {"cell": {"a": 5.767, "b": 3.683, "c": 6.165, "beta": 90.08}, "sites": [["Pd", "1a", 0, 0, 0], ["Pt", "1a", 0.4988, 0, 0.1097], ["Pt", "1b", 0.5003, 0.5, 0.4996], ["Pt", "1b", 1.0015, 0.5, 0.6155], ["Ge", "1a", 0.1873, 0, 0.3913], ["Ge", "1a", 0.6888, 0, 0.7205], ["Ge", "1b", 0.3148, 0.5, 0.8911], ["Ge", "1b", 0.8092, 0.5, 0.2208]], "relaxed_in": "r²SCAN", "starting_structure": "a calculated one from the Open Quantum Materials Database"}, "ground_state": {"method": "r²SCAN", "program": "our DFT code", "energy_above_hull_meV_per_atom": 0, "magnetic_order": "none"}, "run_times": {"this_property": ["Our DFT code, r²SCAN single point with Bader charges (8 atoms, 640 k-points): 21 s on 16 vCPUs (AMD EPYC)."]}}